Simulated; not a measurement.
{"material": "amorphous SiO₂/largely crystalline HfO₂ with an oxide layer of Ta, at 3.6×10¹⁴ cations/cm²", "family": "thinner and thicker dipole layers between amorphous silica and largely crystalline hafnia", "design": {"dopant": "Ta", "codopant": null, "share": 50, "cations": 4}, "added_cations_1e14_per_cm2": {"Ta": 3.63}, "method": "Learned potentials made this structure. NEP89 quenched the two films, and PET-MAD relaxed them, and then, with every mass set to 25 u, melted the middle of the stack at 5000 K, held it at 3200 K for 4.5 ps, cooled it to 1400 K in 9 ps and then to 100 K, and relaxed it. r²SCAN at 500 eV (PAW, Γ point, dipole correction) then relaxed it for up to 12 steps, towards 0.12 eV/Å. Atoms tagged 0 stayed where the potentials put them, and those tagged 2 moved as one body. The undoped stacks' and crystalline oxides' values were calculated beforehand in the DFT code, with the same PAW files. A threshold shift is the vacuum step of a blank, which is the same stack with a layer of HfO₂, less this stack's. The blank's layer has as many cations as this one. What HSE06 adds to the blank is taken from a blank with eight. No cell was tested for whether bonds still join the silica to the hafnia.", "check_against_measurements": "At this dose the method failed its check. With La, Al and Y, mean shifts from the blank were 0.165 V off, where predicting no shift gives 0.166, though the three came out in the measured order. From the stack with no layer, which wasn't the check's zero, they were 0.05 V off. The measured values were interpolated or scaled from other doses, and the other elements and quantities are unchecked at this one. Measured with Ta alone, in other stacks: about +0.1 V from a cap of unknown dose (Sato et al., VLSI Symposium 2008).", "limits": "There is no silicon channel, gate metal or fixed charge, and the layer was put at the interface by hand. The potentials have no explicit long-range electrostatics. PET-MAD's energies favour large dipoles more than r²SCAN's do, so it probably exaggerates differences between layers. The slab's free faces can set its gap. The melt's height is fixed by an assumed volume for each oxide, which the added thickness mostly repeats.", "note": "This is one small glass. Its step scatters from glass to glass by 0.6 to 1.2 V, depending on the layer, so only the mean of many is a prediction. A state's shares are as the DFT code divides it among the atoms, and another division would give other shares.", "zero_of_the_shifts": "The blank only adds HfO₂ to HfO₂, which should shift nothing, yet its vacuum step lies 0.21 ± 0.05 V from that of the stack with no layer, for an unknown cause. So the zero of these shifts is unsure by about that much, and those from the blank were mostly more negative than the measured ones.", "threshold_shift_of_all_cells_V": {"mean": -0.264, "standard_error": 0.068, "cells": 128, "mean_from_the_stack_with_no_layer": -0.051}, "r2SCAN": {"vacuum_step_hafnia_less_silica_eV": -2.224, "slab_gap_eV": 3.572, "highest_filled_state_shares": {"Si": 0.01, "O": 0.95, "Hf": 0.02, "Ta": 0.01}, "lowest_empty_state_shares": {"Si": 0.0, "O": 0.36, "Hf": 0.17, "Ta": 0.46}, "threshold_shift_V": 0.009, "largest_force_left_eV_per_angstrom": 0.081, "dopants": {"Ta": {"effective_coordination_number": 5.11, "oxygen_bond_angstrom": 1.944, "share_of_its_oxygens_on_Si": 0.5, "share_of_its_oxygens_on_Hf": 0.59}}, "Si_O_Si_bridges": 37, "oxygens_on_one_Si": 22, "O_O_bonds": 0}, "structure_from_the_learned_potentials": {"cell_angstrom": [10.5, 10.5, 28.0], "elements": "Si O Si Si Si O O Si O O Si O O O O O Si O Si O O O O Si O Si Si O O O O Si O O O Si Si Si O O O Si Si Si Si O Si O O O O O O Si O O Si O O O O O O O O O Si O O Si O O Hf Hf O O O O Hf O Hf O O O O O O O Hf O O O O Hf Hf O O O Hf Hf O O Hf Hf O O O Hf O O O O O O O Hf Hf O Hf O O O O O O O O Hf O Hf O Hf Hf O O Hf O Hf O Hf O Hf Hf O O O O Ta O Ta O O O O Ta O Ta O", "tags": "00010100000110000111010101100011010000111011011010101100001101001110101121222121112211121121222212212221221122112221221111221112121121122122111111111111111111", "positions_angstrom": [[4.517, 4.554, 6.106], [3.075, 4.313, 6.8], [4.161, 9.939, 6.124], [5.684, 5.765, 11.194], [8.043, 7.101, 6.189], [4.062, 0.401, 10.14], [4.951, 3.144, 5.45], [3.866, 0.668, 8.604], [1.1, 3.578, 8.467], [8.564, 9.489, 8.555], [5.426, 1.963, 6.467], [8.653, 0.328, 11.035], [4.01, 1.144, 12.589], [9.339, 2.092, 8.195], [1.422, 2.11, 6.359], [8.844, 5.83, 5.593], [1.598, 0.598, 6.94], [0.005, 9.112, 15.235], [3.852, 1.539, 14.106], [6.504, 9.527, 10.427], [9.036, 8.365, 6.251], [4.576, 9.064, 12.545], [6.899, 2.22, 7.033], [9.495, 7.849, 14.756], [2.257, 0.732, 8.418], [3.545, 3.879, 18.214], [8.113, 9.548, 10.126], [7.51, 6.721, 7.687], [4.508, 1.939, 7.821], [8.569, 0.456, 6.298], [4.06, 5.891, 11.488], [8.394, 7.128, 11.867], [5.689, 4.797, 7.213], [2.429, 5.786, 16.181], [2.621, 10.382, 5.904], [6.006, 6.187, 7.986], [9.541, 4.578, 6.308], [8.461, 1.982, 6.814], [2.27, 5.401, 13.692], [5.806, 5.945, 9.574], [8.742, 8.206, 10.727], [9.264, 9.726, 7.088], [2.587, 6.024, 12.169], [1.293, 5.5, 15.015], [1.624, 3.633, 6.914], [10.091, 1.32, 14.371], [7.714, 1.25, 12.008], [5.227, 0.574, 5.652], [6.949, 0.397, 13.272], [0.638, 4.596, 6.049], [1.436, 5.467, 11.166], [5.017, 7.252, 7.265], [8.959, 7.793, 13.25], [3.299, 8.574, 13.391], [9.304, 4.631, 7.942], [4.519, 5.859, 5.116], [5.155, 7.275, 5.638], [0.322, 10.137, 7.132], [0.094, 6.625, 14.978], [6.363, 1.575, 11.171], [6.736, 7.377, 5.254], [5.134, 7.314, 16.998], [4.384, 8.617, 5.217], [4.37, 9.854, 7.763], [8.2, 4.908, 13.848], [9.947, 3.658, 10.391], [10.475, 4.77, 11.455], [8.979, 3.137, 5.792], [7.004, 5.234, 18.691], [10.008, 3.449, 8.827], [2.397, 7.607, 12.47], [9.303, 5.862, 11.486], [3.782, 2.885, 21.364], [2.093, 6.838, 18.748], [9.025, 1.474, 20.879], [3.784, 1.513, 22.839], [2.035, 4.003, 21.062], [2.239, 9.753, 13.815], [0.283, 2.888, 21.36], [7.278, 2.616, 19.18], [5.527, 1.159, 18.783], [0.473, 4.127, 15.458], [5.53, 1.474, 20.878], [3.78, 6.772, 22.81], [4.135, 2.709, 19.159], [0.675, 8.235, 19.197], [6.418, 5.012, 15.706], [2.037, 9.26, 21.05], [5.309, 6.331, 18.798], [3.851, 7.774, 19.267], [7.282, 4.333, 22.883], [4.258, 10.347, 18.102], [3.779, 4.33, 22.884], [0.286, 8.143, 21.33], [5.53, 5.481, 22.448], [9.031, 4.0, 21.068], [7.208, 10.458, 18.788], [3.788, 9.569, 22.868], [9.035, 0.218, 22.456], [9.449, 3.286, 14.142], [5.53, 4.001, 21.072], [0.284, 4.333, 22.877], [7.285, 8.139, 21.335], [6.386, 1.022, 15.17], [0.282, 6.773, 22.802], [5.528, 6.728, 20.856], [1.317, 0.328, 16.676], [8.875, 6.178, 18.738], [5.54, 9.257, 21.053], [2.035, 6.732, 20.852], [4.398, 0.313, 15.135], [4.746, 4.522, 17.287], [7.28, 1.515, 22.84], [0.287, 9.57, 22.868], [0.284, 1.514, 22.83], [8.865, 1.412, 18.773], [3.786, 8.14, 21.332], [7.28, 6.773, 22.811], [7.195, 3.768, 17.098], [4.992, 5.387, 13.833], [0.177, 3.98, 12.824], [9.04, 2.484, 17.099], [9.026, 6.729, 20.853], [7.289, 9.57, 22.874], [2.19, 3.434, 17.544], [6.079, 1.963, 17.01], [9.29, 10.216, 17.611], [2.034, 5.481, 22.441], [7.185, 7.777, 18.928], [7.28, 2.887, 21.365], [10.497, 2.609, 19.208], [4.452, 5.922, 15.597], [9.032, 5.481, 22.443], [9.366, 7.718, 17.623], [8.953, 4.902, 17.213], [5.537, 0.219, 22.457], [2.038, 1.476, 20.877], [0.211, 3.766, 17.562], [9.035, 9.258, 21.051], [2.038, 0.219, 22.454], [2.347, 8.28, 17.16], [0.502, 9.072, 17.322], [4.208, 9.154, 16.574], [3.46, 5.276, 19.112], [3.874, 7.899, 14.793], [7.503, 2.77, 15.055], [6.187, 4.364, 11.868], [5.239, 0.058, 11.506], [2.34, 1.864, 14.545], [6.498, 4.194, 13.781], [8.166, 8.187, 15.649], [6.782, 6.828, 11.848], [0.416, 5.515, 18.675], [6.353, 9.755, 16.366], [7.767, 8.976, 17.47], [5.107, 2.572, 14.386], [1.099, 0.403, 14.833], [8.335, 2.571, 12.602]]}, "structure_after_r2SCAN": {"cell_angstrom": [10.5, 10.5, 28.0], "elements": "Si O Si Si Si O O Si O O Si O O O O O Si O Si O O O O Si O Si Si O O O O Si O O O Si Si Si O O O Si Si Si Si O Si O O O O O O Si O O Si O O O O O O O O O Si O O Si O O Hf Hf O O O O Hf O Hf O O O O O O O Hf O O O O Hf Hf O O O Hf Hf O O Hf Hf O O O Hf O O O O O O O Hf Hf O Hf O O O O O O O O Hf O Hf O Hf Hf O O Hf O Hf O Hf O Hf Hf O O O O Ta O Ta O O O O Ta O Ta O", "tags": "00010100000110000111010101100011010000111011011010101100001101001110101121222121112211121121222212212221221122112221221111221112121121122122111111111111111111", "positions_angstrom": [[4.517, 4.554, 6.106], [3.075, 4.313, 6.8], [4.161, 9.939, 6.124], [5.863, 5.726, 11.213], [8.043, 7.101, 6.189], [4.098, 0.431, 10.147], [4.951, 3.144, 5.45], [3.866, 0.668, 8.604], [1.1, 3.578, 8.467], [8.564, 9.489, 8.555], [5.426, 1.963, 6.467], [8.782, 0.285, 11.048], [4.203, 1.103, 12.651], [9.339, 2.092, 8.195], [1.422, 2.11, 6.359], [8.844, 5.83, 5.593], [1.598, 0.598, 6.94], [0.26, 9.067, 15.273], [4.116, 1.502, 14.172], [6.608, 9.51, 10.427], [9.036, 8.365, 6.251], [4.76, 9.016, 12.523], [6.899, 2.22, 7.033], [9.742, 7.812, 14.782], [2.257, 0.732, 8.418], [3.833, 3.855, 18.274], [8.217, 9.523, 10.141], [7.51, 6.721, 7.687], [4.508, 1.939, 7.821], [8.569, 0.456, 6.298], [4.247, 5.826, 11.538], [8.586, 7.117, 11.898], [5.689, 4.797, 7.213], [2.693, 5.744, 16.167], [2.621, 10.382, 5.904], [6.006, 6.187, 7.986], [9.541, 4.578, 6.308], [8.461, 1.982, 6.814], [2.462, 5.289, 13.68], [5.896, 5.93, 9.588], [8.878, 8.198, 10.745], [9.264, 9.726, 7.088], [2.768, 5.956, 12.187], [1.538, 5.447, 15.024], [1.624, 3.633, 6.914], [10.361, 1.283, 14.372], [7.884, 1.175, 12.086], [5.227, 0.574, 5.652], [7.249, 0.339, 13.393], [0.638, 4.596, 6.049], [1.624, 5.426, 11.159], [5.017, 7.252, 7.265], [9.149, 7.775, 13.29], [3.528, 8.518, 13.427], [9.304, 4.631, 7.942], [4.519, 5.859, 5.116], [5.155, 7.275, 5.638], [0.322, 10.137, 7.132], [0.341, 6.581, 14.973], [6.504, 1.503, 11.287], [6.736, 7.377, 5.254], [5.429, 7.287, 17.043], [4.384, 8.617, 5.217], [4.37, 9.854, 7.763], [8.436, 4.858, 13.843], [10.002, 3.676, 10.392], [10.651, 4.74, 11.439], [8.979, 3.137, 5.792], [7.306, 5.21, 18.733], [10.008, 3.449, 8.827], [2.598, 7.531, 12.555], [9.538, 5.884, 11.533], [4.096, 2.834, 21.413], [2.386, 6.805, 18.801], [9.339, 1.423, 20.928], [4.098, 1.462, 22.888], [2.349, 3.952, 21.111], [2.494, 9.712, 13.86], [0.597, 2.837, 21.409], [7.586, 2.58, 19.238], [5.819, 1.126, 18.825], [0.71, 4.085, 15.475], [5.845, 1.423, 20.927], [4.094, 6.721, 22.858], [4.43, 2.682, 19.213], [0.965, 8.188, 19.245], [6.678, 4.949, 15.737], [2.351, 9.208, 21.099], [5.6, 6.288, 18.841], [4.157, 7.727, 19.317], [7.597, 4.282, 22.932], [4.551, 10.32, 18.136], [4.093, 4.279, 22.934], [0.6, 8.092, 21.38], [5.845, 5.43, 22.497], [9.345, 3.949, 21.117], [7.499, 10.432, 18.828], [4.102, 9.518, 22.918], [9.35, 0.167, 22.505], [9.69, 3.228, 14.133], [5.844, 3.95, 21.121], [0.599, 4.282, 22.926], [7.599, 8.088, 21.384], [6.674, 0.988, 15.231], [0.596, 6.722, 22.851], [5.842, 6.677, 20.905], [1.591, 0.275, 16.709], [9.185, 6.142, 18.778], [5.854, 9.206, 21.102], [2.349, 6.681, 20.901], [4.682, 0.283, 15.19], [5.031, 4.519, 17.358], [7.594, 1.464, 22.889], [0.601, 9.519, 22.918], [0.599, 1.463, 22.878], [9.167, 1.378, 18.821], [4.101, 8.089, 21.381], [7.594, 6.722, 22.86], [7.481, 3.738, 17.146], [5.254, 5.393, 13.872], [0.375, 3.902, 12.781], [9.333, 2.426, 17.146], [9.341, 6.678, 20.902], [7.603, 9.518, 22.923], [2.485, 3.417, 17.585], [6.347, 1.953, 17.071], [9.594, 10.164, 17.685], [2.348, 5.43, 22.49], [7.499, 7.746, 18.983], [7.594, 2.835, 21.414], [10.8, 2.574, 19.251], [4.728, 5.902, 15.642], [9.346, 5.429, 22.492], [9.672, 7.679, 17.661], [9.245, 4.859, 17.263], [5.852, 0.167, 22.506], [2.352, 1.425, 20.926], [0.502, 3.723, 17.593], [9.349, 9.207, 21.1], [2.352, 0.168, 22.503], [2.65, 8.231, 17.213], [0.803, 9.026, 17.344], [4.506, 9.122, 16.614], [3.742, 5.238, 19.185], [4.144, 7.877, 14.826], [7.783, 2.737, 15.115], [6.383, 4.327, 11.893], [5.317, 0.031, 11.456], [2.614, 1.838, 14.636], [6.731, 4.157, 13.806], [8.436, 8.135, 15.716], [6.978, 6.78, 11.862], [0.713, 5.47, 18.71], [6.653, 9.732, 16.419], [8.067, 8.942, 17.526], [5.38, 2.534, 14.418], [1.364, 0.372, 14.864], [8.513, 2.519, 12.635]]}, "run_times": ["melt and quench of 2 cells with the learned potential PET-MAD, 64 runs (158 atoms): 1,997 to 5,531 s each on 4 vCPUs (AMD EPYC, Intel Xeon).", "r²SCAN relaxation, 128 runs (158 atoms): 118 to 1,079 s each on 16 vCPUs (AMD EPYC, Intel Xeon).", "HSE06 single point, 4 runs (158 atoms): 459 to 984 s each on 16 vCPUs (AMD EPYC, Intel Xeon)."]}